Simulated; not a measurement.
{"formula": "ScPd3Cu2", "space_group": "Cmmm", "property": "orbital make-up of the electronic states", "method": {"name": "r²SCAN, with Löwdin's projections of the states", "program": "our DFT code", "known_error": "In our tests on 61 crystals, our DFT code and VASP agreed within 0.05 eV on a centre and 1 point on a share nine times in ten, but another choice of orbitals often changes a share by 10 to 60% of itself, and typically moves a centre by 0.1 eV, or by 0.3 for an early metal's d and 0.7 for a metal's p."}, "notes": ["Our DFT code projects the states on free atoms' orbitals, made orthogonal by Löwdin's method, and our own script averages over energy, so counts and shares are approximate.", "A shell's centre is the mean energy of the middle 80% of its filled states, over all its element's atoms, and its marks are the means around their 10% and 90% points. Its count includes its share of the bonds, so a formally empty shell has one too.", "Energies are from the Fermi level, and states are counted down to −12 eV, or −17 for Sc 3d. A shell may have gaps between its marks, so its centre is a mean and needn't be a level. Weight in a distant band can pull a mark far out, and the centre too.", "Densities of states are of both spins, and are converged to about 5%, except beside narrow peaks and in dips. Those at the Fermi level are averaged over about 0.1 eV, so beside a steep edge they take in its tail.", "The d shell of Sc is wide enough to take in part of the neighbours' states, so its weight in the filled states and at the Fermi level can be too high."], "caution": "Some of these results are doubtful; see the notes after them.", "values": {"filled_shells": {"Sc 3d": {"electrons_per_atom": 1.7, "centre_eV": -3.04, "lower_mark_eV": -5.0, "upper_mark_eV": -0.5}, "Pd 4d": {"electrons_per_atom": 9.4, "centre_eV": -3.36, "lower_mark_eV": -4.9, "upper_mark_eV": -1.5}, "Cu 3d": {"electrons_per_atom": 9.8, "centre_eV": -2.38, "lower_mark_eV": -4.1, "upper_mark_eV": -1.4}}, "states_at_the_fermi_level_per_eV_per_atom": 0.38, "mean_states_per_eV_per_atom_in_ranges_from_the_fermi_level": {"−1.5 to 0 eV": 0.78, "−0.3 to 0 eV": 0.34, "0 to 0.3 eV": 0.29, "0 to 1.5 eV": 0.43}, "shares_at_the_fermi_level_percent": {"Sc 3d": 26, "Pd 4d": 22, "Cu 3d": 9, "the rest": 44}, "states_at_the_fermi_level_per_eV_per_atom_of_its_element": {"Sc 3d": 0.58, "Pd 4d": 0.17, "Cu 3d": 0.097}}, "structure": {"cell": {"a": 4.411, "b": 13.178, "c": 5.994}, "sites": [["Sc", "4i", 0, 0.1576, 0], ["Pd", "4k", 0, 0, 0.2686], ["Pd", "8n", 0, 0.335, 0.2596], ["Cu", "2b", 0.5, 0, 0], ["Cu", "2c", 0.5, 0, 0.5], ["Cu", "4j", 0, 0.1713, 0.5]], "relaxed_in": "r²SCAN", "starting_structure": "a calculated one from the Alexandria database"}, "ground_state": {"method": "r²SCAN", "program": "our DFT code", "energy_above_hull_meV_per_atom": 101, "magnetic_order": "none"}, "notes_on_the_results": {"notes": ["Within 1.5 eV of the Fermi level the density of states, per eV and atom and averaged over about 0.1 eV, is highest (2.49) at −1.40 eV. It stays above half of that from −2.28 to −1.18 eV, which reaches beyond those 1.5 eV. Within 1.5 eV of the Fermi level it is lowest (0.22) at −0.40 eV.", "The rest of the states lies in shells that aren't named, such as most elements' outer s, or in no orbital, as between the atoms. At the Fermi level it is so large that the named shells are a poor description. Most metals' empty p shells aren't projected on, so their neighbours' counts and shares take in part of that weight."]}, "run_times": {"this_property": ["Our DFT code, r²SCAN single point with density of states (12 atoms, 486 k-points, 2,816-point k-mesh for the density of states): 1.8 min on 16 vCPUs (Intel Xeon)."]}}